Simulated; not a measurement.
{"material": "amorphous SiO₂/largely crystalline HfO₂ with an oxide layer of 50% Sc and 50% Y", "family": "dipole layers between amorphous silica and largely crystalline hafnia", "design": {"dopant": "Y", "codopant": "Sc", "share": 50}, "added_cations_1e14_per_cm2": {"Sc": 3.63, "Y": 3.63}, "method": "Learned potentials made this structure. NEP89 quenched the two films, and PET-MAD relaxed them, and then, with every mass set to 25 u, melted the middle of the stack at 5000 K, held it at 3200 K for 4.5 ps, cooled it to 1400 K in 9 ps and then to 100 K, and relaxed it. r²SCAN at 500 eV (PAW, Γ point, dipole correction) then relaxed it for up to 12 steps, towards 0.12 eV/Å. Atoms tagged 0 stayed where the potentials put them, and those tagged 2 moved as one body. The undoped stacks' and crystalline oxides' values were calculated beforehand in the DFT code, with the same PAW files. A threshold shift is the vacuum step of a blank, which is the same stack with a layer of HfO₂, less this stack's.", "check_against_measurements": "This method missed its check: for six elements, differences between mean shifts were 0.32 V off, where 0.25 was allowed and predicting no change gives 0.44. That supports a large change's direction, and not its size. The other quantities are unchecked. Measured with Sc alone, in other stacks: −0.05 V for a whole film of its oxide, with fixed charge taken out (Adachi et al., ECS Transactions 11(4), 157, 2007). Measured with Y alone, in other stacks: −0.14 V for 0.1 nm of its oxide, and −0.22 V for 0.7 nm (Zheng et al., IEEE Transactions on Electron Devices, 2022).", "limits": "There is no silicon channel, gate metal or fixed charge, and the layer was put at the interface by hand. The potentials have no explicit long-range electrostatics. PET-MAD's energies favour large dipoles more than r²SCAN's do, so it probably exaggerates differences between layers. The slab's free faces can set its gap. The melt's height is fixed by an assumed volume for each oxide, which the added thickness mostly repeats.", "note": "This is one small glass. Its step scatters from glass to glass by 0.6 to 1.2 V, depending on the layer, so only the mean of many is a prediction. A state's shares are as the DFT code divides it among the atoms, and another division would give other shares.", "zero_of_the_shifts": "The blank only adds HfO₂ to HfO₂, which should shift nothing, yet its vacuum step lies 0.26 ± 0.05 V from that of the stack with no layer, for an unknown cause. So the zero of these shifts is unsure by about that much, and those from the blank were mostly more negative than the measured ones.", "threshold_shift_of_all_cells_V": {"mean": -0.287, "standard_error": 0.081, "cells": 128, "mean_from_the_stack_with_no_layer": -0.023}, "r2SCAN": {"vacuum_step_hafnia_less_silica_eV": -1.52, "slab_gap_eV": 4.516, "highest_filled_state_shares": {"Si": 0.04, "O": 0.95, "Hf": 0.0, "Y": 0.0, "Sc": 0.0}, "lowest_empty_state_shares": {"Si": 0.01, "O": 0.42, "Hf": 0.33, "Y": 0.03, "Sc": 0.21}, "threshold_shift_V": 0.559, "largest_force_left_eV_per_angstrom": 0.092, "dopants": {"Sc": {"effective_coordination_number": 5.03, "oxygen_bond_angstrom": 2.074, "share_of_its_oxygens_on_Si": 0.53, "share_of_its_oxygens_on_Hf": 0.41}, "Y": {"effective_coordination_number": 5.61, "oxygen_bond_angstrom": 2.302, "share_of_its_oxygens_on_Si": 0.55, "share_of_its_oxygens_on_Hf": 0.5}}, "Si_O_Si_bridges": 42, "oxygens_on_one_Si": 14, "O_O_bonds": 0}, "structure_from_the_learned_potentials": {"cell_angstrom": [10.5, 10.5, 29.0], "elements": "Si O Si O O Si Si O Si O O O O Si O Si O O O O Si O Si O O Si Si Si O O O O Si O O Si O O O Si O O O Si O Si O O O O O O O Si Si O O O O O O O Si Si Si O Si O O Si O O Hf Hf Hf Hf Hf O O O Hf Hf O Hf Hf O O O O O O Hf O O O O O O Hf Hf O Hf O O O O O O Hf O O O Hf O Hf O Hf Hf O O O O O Hf O Hf O O O O O Hf Hf O Hf Hf O O O O O O O O O Y Sc O O O O O O Sc O Y Y O O Y Sc Sc O O", "tags": "11110010100100000000010111100001010100101010001010110011000111111111001122212222211122112112121211111212111212122212112122121212122112212111212211111111111111111111", "positions_angstrom": [[7.247, 4.803, 9.145], [5.726, 4.054, 13.074], [2.968, 1.155, 10.802], [9.656, 1.527, 14.34], [0.617, 8.298, 5.805], [5.634, 7.336, 8.485], [6.453, 4.86, 11.875], [6.863, 6.361, 8.935], [0.462, 8.822, 16.452], [8.092, 10.269, 7.881], [0.619, 5.64, 5.94], [4.966, 8.084, 9.773], [3.835, 1.949, 5.314], [0.667, 4.243, 6.77], [4.625, 6.351, 7.659], [8.202, 0.136, 6.286], [4.425, 3.103, 7.556], [7.179, 9.641, 5.475], [0.771, 4.534, 8.369], [8.822, 2.155, 8.515], [4.677, 1.736, 8.394], [6.266, 4.234, 10.347], [8.435, 2.931, 7.148], [2.452, 8.699, 9.7], [5.967, 6.397, 11.87], [1.553, 5.773, 11.749], [6.297, 0.465, 14.006], [1.352, 7.004, 6.401], [7.817, 1.752, 6.164], [5.42, 7.312, 5.313], [9.778, 3.491, 6.448], [0.107, 9.118, 10.674], [3.579, 0.453, 5.957], [0.084, 4.947, 11.852], [2.006, 3.444, 6.338], [3.765, 8.754, 10.658], [9.753, 10.49, 5.806], [1.272, 7.04, 8.034], [3.72, 8.012, 12.106], [5.799, 8.831, 5.879], [3.913, 10.335, 11.077], [2.869, 7.014, 5.852], [9.63, 4.738, 18.715], [7.788, 0.97, 8.929], [6.238, 1.427, 8.718], [0.658, 9.84, 6.302], [8.693, 4.744, 9.825], [2.009, 0.063, 5.748], [10.236, 6.516, 9.963], [0.725, 9.852, 7.911], [7.872, 0.403, 10.412], [9.594, 1.945, 11.675], [3.978, 0.544, 7.535], [3.627, 3.347, 6.16], [10.129, 8.401, 12.116], [1.614, 0.655, 10.033], [5.976, 8.555, 7.472], [4.214, 4.76, 5.561], [7.401, 4.099, 7.671], [0.163, 10.302, 15.856], [7.318, 1.231, 12.903], [3.88, 2.019, 9.777], [9.25, 5.684, 11.049], [0.97, 5.937, 9.136], [8.519, 0.802, 11.822], [2.476, 5.109, 12.879], [1.157, 9.676, 9.523], [9.017, 7.162, 11.926], [4.566, 9.791, 5.396], [4.319, 6.324, 6.056], [2.576, 2.044, 12.114], [2.143, 5.704, 10.253], [6.957, 4.355, 22.155], [9.545, 2.602, 23.254], [4.294, 9.604, 23.246], [0.27, 2.715, 19.473], [9.547, 9.601, 23.251], [8.398, 0.855, 23.679], [5.548, 6.103, 21.671], [2.826, 6.104, 21.866], [1.711, 4.355, 22.158], [5.512, 6.115, 19.395], [1.368, 4.306, 20.114], [7.716, 0.956, 18.164], [9.544, 6.1, 23.253], [5.588, 4.357, 23.63], [8.081, 5.01, 12.191], [1.195, 9.196, 17.881], [0.338, 7.857, 23.62], [8.847, 2.326, 19.209], [7.363, 0.364, 15.281], [1.711, 7.855, 22.15], [1.026, 2.933, 17.573], [8.396, 4.355, 23.682], [9.093, 10.012, 18.586], [0.337, 4.35, 23.628], [7.209, 6.169, 18.022], [1.021, 0.861, 19.91], [5.354, 7.62, 13.247], [1.92, 4.407, 16.339], [4.236, 0.856, 19.37], [6.96, 7.85, 22.152], [4.334, 7.97, 19.455], [2.824, 2.607, 21.87], [4.321, 4.439, 19.367], [1.659, 5.874, 17.882], [6.839, 7.895, 19.99], [0.299, 2.597, 21.672], [5.143, 2.662, 19.617], [8.078, 6.101, 21.86], [1.584, 2.844, 14.967], [5.545, 2.613, 21.67], [6.961, 0.855, 22.152], [2.824, 9.605, 21.858], [0.235, 9.47, 19.608], [5.587, 0.856, 23.619], [8.038, 8.058, 18.269], [5.356, 9.718, 19.605], [8.398, 7.847, 23.679], [9.577, 7.627, 19.44], [8.073, 2.606, 21.865], [3.147, 7.858, 23.677], [6.776, 0.799, 20.032], [4.294, 2.606, 23.256], [1.555, 7.814, 20.004], [1.708, 0.854, 22.152], [5.12, 1.487, 14.325], [3.147, 0.853, 23.677], [6.969, 4.274, 16.141], [0.296, 9.606, 21.666], [5.588, 7.855, 23.623], [5.453, 5.61, 15.811], [7.838, 4.071, 18.097], [3.147, 4.358, 23.687], [4.296, 6.105, 23.256], [0.432, 6.025, 19.517], [5.547, 9.6, 21.663], [5.973, 9.478, 13.498], [4.128, 6.855, 14.641], [6.812, 4.363, 19.913], [0.303, 6.1, 21.673], [6.779, 6.721, 14.645], [0.338, 0.85, 23.626], [8.07, 9.602, 21.87], [3.824, 4.328, 15.661], [2.851, 7.644, 17.911], [0.184, 1.806, 16.05], [8.712, 2.3, 16.755], [10.128, 8.299, 13.844], [4.695, 6.409, 17.445], [9.085, 9.87, 12.458], [6.597, 9.614, 17.962], [0.996, 5.632, 15.128], [9.13, 10.079, 14.514], [1.131, 7.282, 12.28], [8.892, 6.196, 14.132], [3.831, 3.103, 13.662], [9.251, 4.082, 14.407], [9.49, 8.081, 16.575], [0.301, 2.999, 13.033], [7.923, 2.754, 14.906], [2.105, 6.964, 14.164], [1.779, 8.127, 15.798], [6.349, 2.507, 18.042]]}, "structure_after_r2SCAN": {"cell_angstrom": [10.5, 10.5, 29.0], "elements": "Si O Si O O Si Si O Si O O O O Si O Si O O O O Si O Si O O Si Si Si O O O O Si O O Si O O O Si O O O Si O Si O O O O O O O Si Si O O O O O O O Si Si Si O Si O O Si O O Hf Hf Hf Hf Hf O O O Hf Hf O Hf Hf O O O O O O Hf O O O O O O Hf Hf O Hf O O O O O O Hf O O O Hf O Hf O Hf Hf O O O O O Hf O Hf O O O O O Hf Hf O Hf Hf O O O O O O O O O Y Sc O O O O O O Sc O Y Y O O Y Sc Sc O O", "tags": "11110010100100000000010111100001010100101010001010110011000111111111001122212222211122112112121211111212111212122212112122121212122112212111212211111111111111111111", "positions_angstrom": [[7.296, 4.82, 9.153], [5.962, 4.29, 13.237], [3.068, 1.069, 10.77], [10.161, 1.382, 14.14], [0.617, 8.298, 5.805], [5.634, 7.336, 8.485], [6.706, 4.927, 11.917], [6.863, 6.361, 8.935], [1.047, 8.688, 16.201], [8.092, 10.269, 7.881], [0.619, 5.64, 5.94], [5.026, 8.048, 9.807], [3.835, 1.949, 5.314], [0.667, 4.243, 6.77], [4.625, 6.351, 7.659], [8.202, 0.136, 6.286], [4.425, 3.103, 7.556], [7.179, 9.641, 5.475], [0.771, 4.534, 8.369], [8.822, 2.155, 8.515], [4.677, 1.736, 8.394], [6.393, 4.241, 10.434], [8.435, 2.931, 7.148], [2.533, 8.635, 9.763], [6.291, 6.482, 11.811], [1.76, 5.694, 11.619], [6.646, 0.553, 13.99], [1.352, 7.004, 6.401], [7.817, 1.752, 6.164], [5.42, 7.312, 5.313], [9.778, 3.491, 6.448], [0.182, 9.082, 10.61], [3.579, 0.453, 5.957], [0.311, 4.855, 11.744], [2.006, 3.444, 6.338], [3.855, 8.686, 10.724], [9.753, 10.49, 5.806], [1.272, 7.04, 8.034], [3.963, 7.974, 12.214], [5.799, 8.831, 5.879], [4.007, 10.271, 11.097], [2.869, 7.014, 5.852], [10.476, 4.676, 18.368], [7.788, 0.97, 8.929], [6.238, 1.427, 8.718], [0.658, 9.84, 6.302], [8.767, 4.802, 9.78], [2.009, 0.063, 5.748], [10.367, 6.498, 9.99], [0.725, 9.852, 7.911], [7.888, 0.406, 10.414], [9.844, 1.828, 11.476], [3.978, 0.544, 7.535], [3.627, 3.347, 6.16], [10.272, 8.37, 12.043], [1.732, 0.59, 9.986], [5.976, 8.555, 7.472], [4.214, 4.76, 5.561], [7.401, 4.099, 7.671], [0.571, 10.187, 15.782], [7.637, 1.356, 12.885], [3.945, 2.006, 9.8], [9.414, 5.618, 11.055], [1.052, 5.916, 9.112], [8.713, 0.771, 11.741], [2.798, 5.051, 12.663], [1.246, 9.62, 9.483], [9.232, 7.073, 11.984], [4.566, 9.791, 5.396], [4.319, 6.324, 6.056], [2.703, 1.942, 12.081], [2.312, 5.651, 10.11], [7.72, 4.23, 21.902], [10.307, 2.476, 23.001], [5.057, 9.479, 22.994], [1.064, 2.597, 19.229], [10.309, 9.476, 22.998], [9.16, 0.73, 23.426], [6.311, 5.977, 21.418], [3.589, 5.978, 21.614], [2.473, 4.229, 21.905], [6.244, 5.968, 19.09], [2.146, 4.204, 19.843], [8.483, 0.842, 17.969], [10.306, 5.975, 23.0], [6.351, 4.232, 23.377], [8.324, 4.894, 12.201], [1.925, 8.879, 17.576], [1.101, 7.731, 23.367], [9.636, 2.254, 18.995], [7.767, 0.484, 15.22], [2.474, 7.73, 21.897], [1.716, 2.788, 17.293], [9.159, 4.229, 23.429], [9.88, 9.889, 18.401], [1.1, 4.225, 23.375], [8.04, 6.054, 17.9], [1.829, 0.741, 19.635], [5.817, 7.684, 13.258], [2.322, 4.397, 16.074], [5.008, 0.724, 19.102], [7.722, 7.724, 21.899], [5.07, 7.88, 18.879], [3.586, 2.481, 21.617], [5.105, 4.289, 19.173], [2.485, 5.87, 17.552], [7.526, 7.797, 19.769], [1.062, 2.471, 21.419], [5.929, 2.509, 19.368], [8.841, 5.975, 21.607], [2.042, 2.822, 14.668], [6.308, 2.487, 21.418], [7.724, 0.729, 21.899], [3.586, 9.48, 21.606], [1.078, 9.329, 19.343], [6.35, 0.731, 23.366], [8.808, 7.938, 18.128], [6.09, 9.564, 19.334], [9.16, 7.722, 23.426], [10.368, 7.507, 19.252], [8.836, 2.481, 21.612], [3.91, 7.733, 23.424], [7.53, 0.695, 19.787], [5.057, 2.481, 23.004], [2.327, 7.709, 19.82], [2.471, 0.729, 21.9], [5.386, 1.48, 14.243], [3.91, 0.728, 23.425], [7.65, 4.223, 15.928], [1.059, 9.48, 21.413], [6.351, 7.73, 23.37], [6.042, 5.306, 15.374], [8.639, 3.986, 17.916], [3.91, 4.232, 23.434], [5.058, 5.98, 23.003], [1.298, 5.965, 19.244], [6.309, 9.475, 21.411], [6.373, 9.548, 13.49], [4.601, 6.93, 14.679], [7.594, 4.224, 19.686], [1.066, 5.974, 21.42], [7.256, 6.704, 14.468], [1.1, 0.724, 23.373], [8.833, 9.476, 21.617], [4.189, 4.293, 15.415], [3.817, 7.499, 17.086], [0.808, 1.687, 15.813], [9.445, 2.229, 16.556], [10.452, 8.354, 13.72], [5.543, 6.064, 17.126], [9.186, 9.815, 12.388], [7.394, 9.507, 17.733], [1.399, 5.701, 14.919], [9.504, 10.04, 14.432], [1.366, 7.196, 12.156], [9.529, 6.13, 14.218], [4.066, 3.04, 13.522], [9.839, 3.985, 14.256], [10.128, 7.838, 16.356], [0.661, 2.854, 12.765], [8.525, 2.674, 14.792], [2.662, 6.97, 13.807], [2.321, 8.205, 15.32], [7.139, 2.399, 17.797]]}, "run_times": ["melt and quench of 2 cells with the learned potential PET-MAD, 64 runs (164 atoms): 2,066 to 5,312 s each on 4 vCPUs (AMD EPYC, Intel Xeon).", "r²SCAN relaxation, 128 runs (164 atoms): 88 to 698 s each on 16 vCPUs (AMD EPYC, Intel Xeon).", "HSE06 single point, 4 runs (164 atoms): 453 to 908 s each on 16 vCPUs (AMD EPYC, Intel Xeon)."]}